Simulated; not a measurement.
{"formula": "Cs2NpCl4F2", "space_group": "C2/m", "property": "band gap", "method": {"name": "HSE06, without phonons or spin–orbit coupling", "program": "dft", "known_error": "We have no test on such magnets, and in our tests on four magnetic dioxides of actinides HSE06 missed the measured gap by 0.3 eV on average."}, "notes": ["Spin–orbit coupling, which is left out, splits a partly filled f shell, and may change this gap markedly.", "Coordinates of k are in the reciprocal axes of the conventional cell.", "The remaining notes are on the crystal's structure and ground state.", "A partly filled 5f shell has several states in r²SCAN, and a calculation can end in one that is up to 0.1 eV per atom above the lowest, with another gap and another ranking of the magnetic orders. An order of the 5f electrons can distort a crystal far more here than it really does: in our tests it strained a cubic one by 3.5%.", "The ground state's moments on neptunium are the spins alone, without the orbital moments that spin–orbit coupling brings. The real moments on neptunium, and their order, may be quite different, or they may vanish.", "r²SCAN puts the filled 5f levels of neptunium too high and the empty ones too low, so the real gap may be much wider than r²SCAN's, as it was by 1.5 to 2 eV in our tests of three dioxides.", "r²SCAN+rVV10 can choose the wrong magnetic order, or give one to a crystal that really has none."], "caution": "The crystal's structure or ground state is in some doubt; see the notes after the results.", "structure": {"cell": {"a": 12.111, "b": 7.416, "c": 7.584, "beta": 127.18}, "sites": [["Cs", "4i", 0.2485, 0, 0.7066], ["Np", "2a", 0, 0, 0], ["Cl", "8j", 0.0336, 0.2507, 0.7884], ["F", "4i", 0.2108, 0, 0.2688]], "relaxed_in": "r²SCAN+rVV10", "starting_structure": "a calculated one, made by putting other elements into a structure from the Materials Project or the Crystallography Open Database and relaxing it with the learned potential PET-OMat"}, "values": {"band_gap_eV": 3.94, "gap_type": "direct", "valence_top_at": "zone-boundary point k = (1, 0, −0.5)", "conduction_bottom_at": "zone-boundary point k = (1, 0, −0.5)", "least_direct_gap_eV": 3.94, "band_gap_with_spin_orbit_eV": null}, "ground_state": {"method": "r²SCAN+rVV10", "program": "dft", "energy_above_hull_meV_per_atom": 48, "band_gap_eV": 1.87, "band_gap_with_spin_orbit_eV": 1.76, "magnetic_order": "ferromagnetic", "kind_of_order_is_decided_in_this_method": false}, "notes_on_the_results": {"notes": ["Both edges belong to the majority spin.", "HSE06 with spin–orbit coupling isn't set up here for magnets. The change that the coupling makes in r²SCAN+rVV10 would leave a gap of 3.83 eV, but what it does to this partly filled shell there needn't hold in HSE06.", "The remaining notes are on the crystal's structure and ground state.", "The crystal's relaxation began in space group I4/mmm with 9 atoms in the primitive cell, and didn't keep that symmetry.", "The magnetic order is undecided, since the lowest states are too close to rank with confidence.", "A run with spin–orbit coupling can settle in several states, so it was started both afresh and from the saved density of a run without the coupling. The start from the density gives the values with the coupling, since it ended 161 meV per Np atom below the fresh start, which had a gap of 1.58 eV. These starts can't rule out a still lower state. Each run that read the density was on the DFT code, and its time includes a repeat of the run that saved it."]}, "run_times": {"this_property": ["HSE06 single point with band energies, 2 runs (9 atoms, 3×3×3 k-mesh, bands at 7 k-points, spin-polarised): 1.9 to 4.0 min each on 16 vCPUs.", "PBEsol+U single point, 2 runs (9 atoms, 2×2×2 k-mesh, spin-polarised): 12 to 29 s each on 4 vCPUs (Intel Xeon).", "PBEsol+U search for the lowest filling of the orbitals (9 atoms, 2×2×2 k-mesh, spin-polarised, light settings): 1.7 min on 4 vCPUs (Intel Xeon).", "Together these used 1.7 vCPU-hours."]}}